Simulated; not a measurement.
{"material": "amorphous B₀.₅Ti₀.₅O₁.₀₇N₀.₄₆ on 4H-SiC", "family": "amorphous insulators on GaN and silicon carbide", "design": {"channel": "4H-SiC", "host": "B", "guest": "Ti", "share": 0.5, "nitrogen": 0.3}, "what": "one periodic stack of amorphous B₀.₅Ti₀.₅O₁.₀₇N₀.₄₆ and 4H-SiC(0001), with two interfaces", "formula": "Ti23B23C120H24N25O55Si120", "method": "Quenched from the melt with the learned potential PET-MAD, and partly relaxed in r²SCAN with the channel's inner planes held. The barriers use this stack's line-up, HSE06 edges for the channel, and dielectric-dependent PBE0 edges for the vibrating glass. The channel is two mirrored halves, whose backs are capped with hydrogen and face each other across a gap.", "check_against_measurements": {"summary": "Barriers for holes were compared with 18 photoemission values from three groups, mostly of simple oxides on GaN. A change of insulator within one group's values was 0.63 eV off, against 1.03 eV for predicting no change, but among the metal oxides alone it was hardly better than predicting no change. Barriers for electrons failed the same check (1.6 eV off, no better than no change), and oxynitrides, the interface's own dipole and the other properties are unchecked.", "properties": {"barrier for holes": {"bar": "missed, with an error in a change of 0.63 eV, where 0.5 was allowed and predicting no change gives 1.03", "least_change_taken_as_resolved": "0.65 eV"}}, "failed": {"barrier for electrons": "an error in a change of 1.63 eV, against a bar of 0.50 and 1.60 for predicting no change"}}, "known_limit": "Against 12 measured cases on GaN and SiC, ten of this method's conduction edges were within about 0.8 eV, as often high as low. MgO's was about 3 eV too low, and that of an oxide of Al and Ti 1.5 eV too high. So a change in the barrier for electrons between insulators was no better than predicting none.", "caveats": ["By our own rule, a cell is partly crystallised if its cations' strongest Bragg peak is over half a perfect crystal's. Glassy ones have 0.15 to 0.4 of it, and some lie between.", "The hybrid's gaps of these glasses can miss those of real films by about 2 eV either way. Silica's is 9.9 eV against a measured 8.9 (Afanas'ev and Stesmans, 2000), and MgO's barriers on GaN are 2.3 eV for holes and 0.1 for electrons, against a measured 1.2 and 2.8 (Supardan and colleagues, 2019)."], "quench_ps": 13.8, "partly_crystallised": false, "strongest_bragg_peak_of_the_cations": 0.242, "barriers_ev": {"electrons": -0.441, "holes": 1.372}, "r2scan_gap_at_one_k_point_ev": 1.338, "largest_force_left_ev_angstrom": 0.084, "structure_from_learned_potential": {"lattice_angstrom": [[9.228, 5.328, 0.0], [-9.228, 5.328, 0.0], [0.0, 0.0, 45.229]], "sites_fractional": [["Si", 0.0011, 0.5015, 0.6059], ["Si", 0.1629, 0.8418, 0.6085], ["Si", 0.9989, 0.0113, 0.6063], ["Si", 0.1699, 0.3373, 0.6034], ["Si", 0.3358, 0.675, 0.6062], ["Si", 0.3313, 0.1653, 0.6061], ["Si", 0.5006, 0.5033, 0.6065], ["Si", 0.6649, 0.8339, 0.6039], ["Si", 0.499, 0.0019, 0.6045], ["Si", 0.6618, 0.3333, 0.6069], ["Si", 0.8307, 0.6682, 0.6061], ["Si", 0.825, 0.1671, 0.6044], ["C", 0.1655, 0.6729, 0.5936], ["C", 0.3305, 0.9998, 0.5921], ["C", 0.1671, 0.1686, 0.5913], ["C", 0.3346, 0.5061, 0.5924], ["C", 0.5001, 0.8367, 0.5905], ["C", 0.4972, 0.3343, 0.5924], ["C", 0.6656, 0.6668, 0.5911], ["C", 0.8318, 0.0029, 0.5916], ["C", 0.6621, 0.1704, 0.591], ["C", 0.8318, 0.4999, 0.5932], ["C", 0.9971, 0.8395, 0.5933], ["C", 0.9987, 0.3337, 0.5918], ["Si", 0.1667, 0.6685, 0.551], ["Si", 0.3325, 0.9995, 0.5504], ["Si", 0.1666, 0.1662, 0.5499], ["Si", 0.3341, 0.5015, 0.5503], ["Si", 0.4997, 0.8337, 0.5496], ["Si", 0.4996, 0.3333, 0.5506], ["Si", 0.6664, 0.6662, 0.55], ["Si", 0.8334, 0.0003, 0.5499], ["Si", 0.6655, 0.1675, 0.5498], ["Si", 0.8327, 0.4996, 0.5507], ["Si", 0.9996, 0.8349, 0.5509], ["Si", 0.9995, 0.3334, 0.55], ["C", 0.1667, 0.5, 0.5364], ["C", 0.3333, 0.8333, 0.5364], ["C", 0.1667, 1.0, 0.5364], ["C", 0.3333, 0.3333, 0.5364], ["C", 0.5, 0.6667, 0.5364], ["C", 0.5, 0.1667, 0.5364], ["C", 0.6667, 0.5, 0.5364], ["C", 0.8333, 0.8333, 0.5364], ["C", 0.6667, 1.0, 0.5364], ["C", 0.8333, 0.3333, 0.5364], ["C", 0.0, 0.6667, 0.5364], ["C", 0.0, 0.1667, 0.5364], ["Si", 0.1667, 0.5, 0.4946], ["Si", 0.3333, 0.8333, 0.4946], ["Si", 0.1667, 1.0, 0.4946], ["Si", 0.3333, 0.3333, 0.4946], ["Si", 0.5, 0.6667, 0.4946], ["Si", 0.5, 0.1667, 0.4946], ["Si", 0.6667, 0.5, 0.4946], ["Si", 0.8333, 0.8333, 0.4946], ["Si", 0.6667, 1.0, 0.4946], ["Si", 0.8333, 0.3333, 0.4946], ["Si", 0.0, 0.6667, 0.4946], ["Si", 0.0, 0.1667, 0.4946], ["C", 0.1667, 0.6667, 0.4806], ["C", 0.3333, 0.0, 0.4806], ["C", 0.1667, 0.1667, 0.4806], ["C", 0.3333, 0.5, 0.4806], ["C", 0.5, 0.8333, 0.4806], ["C", 0.5, 0.3333, 0.4806], ["C", 0.6667, 0.6667, 0.4806], ["C", 0.8333, 0.0, 0.4806], ["C", 0.6667, 0.1667, 0.4806], ["C", 0.8333, 0.5, 0.4806], ["C", 0.0, 0.8333, 0.4806], ["C", 0.0, 0.3333, 0.4806], ["Si", 0.1667, 0.6667, 0.4389], ["Si", 0.3333, 0.0, 0.4389], ["Si", 0.1667, 0.1667, 0.4389], ["Si", 0.3333, 0.5, 0.4389], ["Si", 0.5, 0.8333, 0.4389], ["Si", 0.5, 0.3333, 0.4389], ["Si", 0.6667, 0.6667, 0.4389], ["Si", 0.8333, 0.0, 0.4389], ["Si", 0.6667, 0.1667, 0.4389], ["Si", 0.8333, 0.5, 0.4389], ["Si", 0.0, 0.8333, 0.4389], ["Si", 0.0, 0.3333, 0.4389], ["C", 1.0, 0.5, 0.4251], ["C", 0.1667, 0.8333, 0.4251], ["C", 0.0, 0.0, 0.4251], ["C", 0.1667, 0.3333, 0.4251], ["C", 0.3333, 0.6667, 0.4251], ["C", 0.3333, 0.1667, 0.4251], ["C", 0.5, 0.5, 0.4251], ["C", 0.6667, 0.8333, 0.4251], ["C", 0.5, 1.0, 0.4251], ["C", 0.6667, 0.3333, 0.4251], ["C", 0.8333, 0.6667, 0.4251], ["C", 0.8333, 0.1667, 0.4251], ["Si", 1.0, 0.5, 0.3832], ["Si", 0.1667, 0.8333, 0.3832], ["Si", 0.0, 0.0, 0.3832], ["Si", 0.1667, 0.3333, 0.3832], ["Si", 0.3333, 0.6667, 0.3832], ["Si", 0.3333, 0.1667, 0.3832], ["Si", 0.5, 0.5, 0.3832], ["Si", 0.6667, 0.8333, 0.3832], ["Si", 0.5, 1.0, 0.3832], ["Si", 0.6667, 0.3333, 0.3832], ["Si", 0.8333, 0.6667, 0.3832], ["Si", 0.8333, 0.1667, 0.3832], ["C", 0.1667, 0.6667, 0.3693], ["C", 0.3333, 0.0, 0.3693], ["C", 0.1667, 0.1667, 0.3693], ["C", 0.3333, 0.5, 0.3693], ["C", 0.5, 0.8333, 0.3693], ["C", 0.5, 0.3333, 0.3693], ["C", 0.6667, 0.6667, 0.3693], ["C", 0.8333, 0.0, 0.3693], ["C", 0.6667, 0.1667, 0.3693], ["C", 0.8333, 0.5, 0.3693], ["C", 0.0, 0.8333, 0.3693], ["C", 0.0, 0.3333, 0.3693], ["H", 0.1667, 0.6667, 0.3456], ["H", 0.3333, 0.0, 0.3456], ["H", 0.1667, 0.1667, 0.3456], ["H", 0.3333, 0.5, 0.3456], ["H", 0.5, 0.8333, 0.3456], ["H", 0.5, 0.3333, 0.3456], ["H", 0.6667, 0.6667, 0.3456], ["H", 0.8333, 0.0, 0.3456], ["H", 0.6667, 0.1667, 0.3456], ["H", 0.8333, 0.5, 0.3456], ["H", 0.0, 0.8333, 0.3456], ["H", 0.0, 0.3333, 0.3456], ["Si", 0.9962, 0.4993, 0.0011], ["Si", 0.1651, 0.8291, 0.0017], ["Si", 0.0064, 0.0012, 0.9987], ["Si", 0.1578, 0.3318, 0.9971], ["Si", 0.3288, 0.6695, 0.9994], ["Si", 0.3277, 0.163, 0.9984], ["Si", 0.4952, 0.4994, 0.9993], ["Si", 0.6652, 0.8334, 0.9996], ["Si", 0.4986, 0.0013, 0.001], ["Si", 0.663, 0.3346, 0.0009], ["Si", 0.8363, 0.667, 0.0004], ["Si", 0.8305, 0.1673, 0.9994], ["C", 0.1643, 0.6634, 0.0155], ["C", 0.3302, 0.9985, 0.0143], ["C", 0.1656, 0.1701, 0.0129], ["C", 0.3274, 0.4994, 0.0121], ["C", 0.4993, 0.8337, 0.014], ["C", 0.4938, 0.3319, 0.0132], ["C", 0.6666, 0.6658, 0.0127], ["C", 0.8351, 0.0002, 0.0118], ["C", 0.6659, 0.168, 0.0143], ["C", 0.8301, 0.4991, 0.0148], ["C", 0.0002, 0.8345, 0.0144], ["C", 0.9964, 0.3328, 0.0134], ["Si", 0.1667, 0.666, 0.0563], ["Si", 0.3326, 0.9998, 0.0557], ["Si", 0.1668, 0.1678, 0.055], ["Si", 0.3316, 0.4993, 0.0548], ["Si", 0.4997, 0.8332, 0.0556], ["Si", 0.4983, 0.3329, 0.0553], ["Si", 0.6668, 0.6664, 0.0552], ["Si", 0.8339, 1.0, 0.0548], ["Si", 0.6669, 0.167, 0.0558], ["Si", 0.8327, 0.4999, 0.0561], ["Si", 0.0002, 0.8339, 0.0558], ["Si", 0.9998, 0.3334, 0.0554], ["C", 0.1667, 0.5, 0.0695], ["C", 0.3333, 0.8333, 0.0695], ["C", 0.1667, 1.0, 0.0695], ["C", 0.3333, 0.3333, 0.0695], ["C", 0.5, 0.6667, 0.0695], ["C", 0.5, 0.1667, 0.0695], ["C", 0.6667, 0.5, 0.0695], ["C", 0.8333, 0.8333, 0.0695], ["C", 0.6667, 1.0, 0.0695], ["C", 0.8333, 0.3333, 0.0695], ["C", 0.0, 0.6667, 0.0695], ["C", 0.0, 0.1667, 0.0695], ["Si", 0.1667, 0.5, 0.1113], ["Si", 0.3333, 0.8333, 0.1113], ["Si", 0.1667, 1.0, 0.1113], ["Si", 0.3333, 0.3333, 0.1113], ["Si", 0.5, 0.6667, 0.1113], ["Si", 0.5, 0.1667, 0.1113], ["Si", 0.6667, 0.5, 0.1113], ["Si", 0.8333, 0.8333, 0.1113], ["Si", 0.6667, 1.0, 0.1113], ["Si", 0.8333, 0.3333, 0.1113], ["Si", 0.0, 0.6667, 0.1113], ["Si", 0.0, 0.1667, 0.1113], ["C", 0.1667, 0.6667, 0.1253], ["C", 0.3333, 0.0, 0.1253], ["C", 0.1667, 0.1667, 0.1253], ["C", 0.3333, 0.5, 0.1253], ["C", 0.5, 0.8333, 0.1253], ["C", 0.5, 0.3333, 0.1253], ["C", 0.6667, 0.6667, 0.1253], ["C", 0.8333, 0.0, 0.1253], ["C", 0.6667, 0.1667, 0.1253], ["C", 0.8333, 0.5, 0.1253], ["C", 0.0, 0.8333, 0.1253], ["C", 0.0, 0.3333, 0.1253], ["Si", 0.1667, 0.6667, 0.167], ["Si", 0.3333, 0.0, 0.167], ["Si", 0.1667, 0.1667, 0.167], ["Si", 0.3333, 0.5, 0.167], ["Si", 0.5, 0.8333, 0.167], ["Si", 0.5, 0.3333, 0.167], ["Si", 0.6667, 0.6667, 0.167], ["Si", 0.8333, 0.0, 0.167], ["Si", 0.6667, 0.1667, 0.167], ["Si", 0.8333, 0.5, 0.167], ["Si", 0.0, 0.8333, 0.167], ["Si", 0.0, 0.3333, 0.167], ["C", 1.0, 0.5, 0.1808], ["C", 0.1667, 0.8333, 0.1808], ["C", 0.0, 0.0, 0.1808], ["C", 0.1667, 0.3333, 0.1808], ["C", 0.3333, 0.6667, 0.1808], ["C", 0.3333, 0.1667, 0.1808], ["C", 0.5, 0.5, 0.1808], ["C", 0.6667, 0.8333, 0.1808], ["C", 0.5, 1.0, 0.1808], ["C", 0.6667, 0.3333, 0.1808], ["C", 0.8333, 0.6667, 0.1808], ["C", 0.8333, 0.1667, 0.1808], ["Si", 1.0, 0.5, 0.2227], ["Si", 0.1667, 0.8333, 0.2227], ["Si", 0.0, 0.0, 0.2227], ["Si", 0.1667, 0.3333, 0.2227], ["Si", 0.3333, 0.6667, 0.2227], ["Si", 0.3333, 0.1667, 0.2227], ["Si", 0.5, 0.5, 0.2227], ["Si", 0.6667, 0.8333, 0.2227], ["Si", 0.5, 1.0, 0.2227], ["Si", 0.6667, 0.3333, 0.2227], ["Si", 0.8333, 0.6667, 0.2227], ["Si", 0.8333, 0.1667, 0.2227], ["C", 0.1667, 0.6667, 0.2366], ["C", 0.3333, 0.0, 0.2366], ["C", 0.1667, 0.1667, 0.2366], ["C", 0.3333, 0.5, 0.2366], ["C", 0.5, 0.8333, 0.2366], ["C", 0.5, 0.3333, 0.2366], ["C", 0.6667, 0.6667, 0.2366], ["C", 0.8333, 0.0, 0.2366], ["C", 0.6667, 0.1667, 0.2366], ["C", 0.8333, 0.5, 0.2366], ["C", 0.0, 0.8333, 0.2366], ["C", 0.0, 0.3333, 0.2366], ["H", 0.1667, 0.6667, 0.2603], ["H", 0.3333, 0.0, 0.2603], ["H", 0.1667, 0.1667, 0.2603], ["H", 0.3333, 0.5, 0.2603], ["H", 0.5, 0.8333, 0.2603], ["H", 0.5, 0.3333, 0.2603], ["H", 0.6667, 0.6667, 0.2603], ["H", 0.8333, 0.0, 0.2603], ["H", 0.6667, 0.1667, 0.2603], ["H", 0.8333, 0.5, 0.2603], ["H", 0.0, 0.8333, 0.2603], ["H", 0.0, 0.3333, 0.2603], ["N", 0.1552, 0.8717, 0.6466], ["O", 0.0147, 0.8321, 0.7305], ["N", 0.3145, 0.1348, 0.9603], ["O", 0.6568, 0.2868, 0.8169], ["N", 0.7134, 0.4846, 0.7399], ["Ti", 0.3356, 0.6288, 0.8326], ["Ti", 0.6076, 0.1351, 0.8869], ["B", 0.2461, 0.9155, 0.9086], ["O", 0.3139, 0.3358, 0.6968], ["O", 0.6411, 0.3254, 0.6434], ["O", 0.4812, 0.882, 0.7898], ["N", 0.1601, 0.9794, 0.9182], ["B", 0.9317, 0.2563, 0.8835], ["Ti", 0.4969, 0.672, 0.9449], ["N", 0.4604, 0.0169, 0.8467], ["O", 0.0027, 0.7632, 0.8604], ["O", 0.8492, 0.8308, 0.6866], ["B", 0.7225, 0.5464, 0.7687], ["O", 0.0397, 0.8907, 0.8087], ["O", 0.2926, 0.0219, 0.69], ["O", 0.9767, 0.3379, 0.7409], ["O", 0.446, 0.4264, 0.8798], ["Ti", 0.6601, 0.6851, 0.6638], ["O", 0.9463, 0.5105, 0.8229], ["Ti", 0.0575, 0.9398, 0.8802], ["O", 0.7319, 0.0331, 0.6865], ["O", 0.0697, 0.1308, 0.8045], ["N", 0.3335, 0.6941, 0.9607], ["O", 0.8596, 0.6462, 0.7776], ["O", 0.0007, 0.2434, 0.8597], ["B", 0.5881, 0.3684, 0.7257], ["Ti", 0.4886, 0.3055, 0.7956], ["B", 0.0579, 0.2123, 0.6531], ["N", 0.4665, 0.1792, 0.9028], ["B", 0.6771, 0.3235, 0.6735], ["O", 0.014, 0.4961, 0.6418], ["N", 0.4286, 0.1118, 0.7845], ["B", 0.0543, 0.9684, 0.7387], ["Ti", 0.0153, 0.2383, 0.7686], ["O", 0.7584, 0.6339, 0.8331], ["Ti", 0.5052, 0.8529, 0.6631], ["O", 0.9973, 0.3502, 0.8008], ["B", 0.2603, 0.0118, 0.6593], ["O", 0.0405, 0.0048, 0.9627], ["Ti", 0.9288, 0.6318, 0.7355], ["N", 0.1918, 0.1339, 0.8646], ["B", 0.3575, 0.9608, 0.7068], ["O", 0.4517, 0.65, 0.7968], ["O", 0.3559, 0.6995, 0.642], ["Ti", 0.5211, 0.1733, 0.9438], ["B", 0.4465, 0.7526, 0.7783], ["O", 0.8436, 0.06, 0.7706], ["Ti", 0.3276, 0.2419, 0.8962], ["O", 0.7942, 0.1527, 0.639], ["B", 0.3428, 0.892, 0.8597], ["Ti", 0.2521, 0.2379, 0.7305], ["O", 0.7363, 0.8702, 0.8063], ["Ti", 0.8219, 0.2949, 0.8291], ["O", 0.6513, 0.8209, 0.9632], ["O", 0.3054, 0.8428, 0.9224], ["N", 0.4534, 0.2713, 0.7441], ["O", 0.3518, 0.3038, 0.8157], ["B", 0.5016, 0.5715, 0.8796], ["Ti", 0.9023, 0.0272, 0.6901], ["O", 0.1886, 0.6065, 0.8044], ["O", 0.1342, 0.0299, 0.7649], ["Ti", 0.531, 0.053, 0.8103], ["B", 0.8128, 0.1751, 0.6701], ["N", 0.3266, 0.1508, 0.6442], ["B", 0.003, 0.6601, 0.9619], ["O", 0.6463, 0.3333, 0.9649], ["O", 0.3112, 0.7526, 0.8561], ["N", 0.6546, 0.8227, 0.6415], ["N", 0.5098, 0.504, 0.6446], ["O", 0.5188, 0.6968, 0.6909], ["B", 0.0972, 0.2903, 0.9312], ["N", 0.1477, 0.7882, 0.9639], ["O", 0.8724, 0.9097, 0.8819], ["Ti", 0.4351, 0.3321, 0.6672], ["O", 0.6258, 0.963, 0.8826], ["B", 0.0811, 0.0131, 0.794], ["O", 0.4112, 0.7133, 0.7498], ["N", 0.536, 0.6634, 0.8518], ["N", 0.5844, 0.3444, 0.6937], ["O", 0.8083, 0.2712, 0.8711], ["O", 0.5013, 0.9938, 0.6408], ["Ti", 0.6311, 0.6764, 0.8156], ["B", 0.2678, 0.7758, 0.9498], ["Ti", 0.9705, 0.7549, 0.6716], ["O", 0.2433, 0.451, 0.8446], ["O", 0.7443, 0.0977, 0.8144], ["N", 0.6896, 0.1711, 0.9227], ["O", 0.1715, 0.3266, 0.6398], ["B", 0.8262, 0.2023, 0.9347], ["O", 0.1259, 0.3247, 0.9611], ["B", 0.171, 0.0369, 0.9488], ["O", 0.0045, 0.0648, 0.6438], ["Ti", 0.1671, 0.2497, 0.8389], ["O", 0.4969, 0.0137, 0.9654], ["N", 0.3802, 0.8454, 0.6965], ["Ti", 0.9836, 0.444, 0.6801], ["Ti", 0.363, 0.6781, 0.7119], ["O", 0.4005, 0.0134, 0.7347], ["O", 0.0611, 0.5849, 0.7506], ["N", 0.791, 0.2958, 0.6814], ["B", 0.4273, 0.1253, 0.7533], ["O", 0.2504, 0.9135, 0.8781], ["N", 0.0459, 0.0776, 0.7215], ["Ti", 0.9427, 0.7014, 0.8243], ["O", 0.2087, 0.3318, 0.7576], ["O", 0.8791, 0.6703, 0.9648], ["B", 0.7754, 0.0066, 0.797], ["O", 0.8373, 0.1731, 0.9636], ["Ti", 0.672, 0.8296, 0.8808], ["B", 0.0553, 0.499, 0.8081], ["O", 0.2057, 0.291, 0.9156], ["N", 0.9818, 0.2309, 0.6768], ["O", 0.1595, 0.5157, 0.7101], ["N", 0.8279, 0.669, 0.6438], ["N", 0.9507, 0.5958, 0.695], ["O", 0.6033, 0.5155, 0.7862], ["N", 0.9568, 0.2565, 0.9155], ["B", 0.0709, 0.4815, 0.735], ["O", 0.4897, 0.5163, 0.963], ["O", 0.9915, 0.5245, 0.9648], ["N", 0.5463, 0.6669, 0.9051]]}, "structure_after_r2scan": {"lattice_angstrom": [[9.228, 5.328, 0.0], [-9.228, 5.328, 0.0], [0.0, 0.0, 45.229]], "sites_fractional": [["Si", 0.0029, 0.5003, 0.6057], ["Si", 0.1647, 0.8404, 0.6082], ["Si", 0.0013, 0.0106, 0.6064], ["Si", 0.1713, 0.3357, 0.6035], ["Si", 0.3349, 0.6712, 0.6057], ["Si", 0.3331, 0.1638, 0.6064], ["Si", 0.5024, 0.5016, 0.6071], ["Si", 0.6663, 0.8327, 0.6043], ["Si", 0.5002, 1.0, 0.6049], ["Si", 0.665, 0.3323, 0.6072], ["Si", 0.8329, 0.6669, 0.6062], ["Si", 0.8272, 0.1652, 0.6055], ["C", 0.1665, 0.6715, 0.5932], ["C", 0.3327, 0.9991, 0.5921], ["C", 0.1691, 0.1677, 0.5912], ["C", 0.3361, 0.5041, 0.5924], ["C", 0.5007, 0.8348, 0.5908], ["C", 0.4994, 0.3332, 0.5929], ["C", 0.6671, 0.6659, 0.5915], ["C", 0.8331, 0.0018, 0.5919], ["C", 0.6644, 0.1685, 0.5917], ["C", 0.8336, 0.4988, 0.5932], ["C", 0.9987, 0.8385, 0.5933], ["C", 0.9998, 0.3321, 0.5921], ["Si", 0.1668, 0.6683, 0.5508], ["Si", 0.3329, 0.9994, 0.5504], ["Si", 0.167, 0.166, 0.5499], ["Si", 0.3344, 0.5011, 0.5503], ["Si", 0.5, 0.8334, 0.5497], ["Si", 0.4998, 0.3331, 0.5507], ["Si", 0.6665, 0.6661, 0.5501], ["Si", 0.8335, 0.0, 0.5501], ["Si", 0.6659, 0.1672, 0.5501], ["Si", 0.8329, 0.4993, 0.5507], ["Si", 0.9998, 0.8347, 0.5508], ["Si", 0.9994, 0.3328, 0.5502], ["C", 0.1667, 0.5, 0.5364], ["C", 0.3333, 0.8333, 0.5364], ["C", 0.1667, 1.0, 0.5364], ["C", 0.3333, 0.3333, 0.5364], ["C", 0.5, 0.6667, 0.5364], ["C", 0.5, 0.1667, 0.5364], ["C", 0.6667, 0.5, 0.5364], ["C", 0.8333, 0.8333, 0.5364], ["C", 0.6667, 1.0, 0.5364], ["C", 0.8333, 0.3333, 0.5364], ["C", 0.0, 0.6667, 0.5364], ["C", 0.0, 0.1667, 0.5364], ["Si", 0.1667, 0.5, 0.4946], ["Si", 0.3333, 0.8333, 0.4946], ["Si", 0.1667, 1.0, 0.4946], ["Si", 0.3333, 0.3333, 0.4946], ["Si", 0.5, 0.6667, 0.4946], ["Si", 0.5, 0.1667, 0.4946], ["Si", 0.6667, 0.5, 0.4946], ["Si", 0.8333, 0.8333, 0.4946], ["Si", 0.6667, 1.0, 0.4946], ["Si", 0.8333, 0.3333, 0.4946], ["Si", 0.0, 0.6667, 0.4946], ["Si", 0.0, 0.1667, 0.4946], ["C", 0.1667, 0.6667, 0.4806], ["C", 0.3333, 0.0, 0.4806], ["C", 0.1667, 0.1667, 0.4806], ["C", 0.3333, 0.5, 0.4806], ["C", 0.5, 0.8333, 0.4806], ["C", 0.5, 0.3333, 0.4806], ["C", 0.6667, 0.6667, 0.4806], ["C", 0.8333, 0.0, 0.4806], ["C", 0.6667, 0.1667, 0.4806], ["C", 0.8333, 0.5, 0.4806], ["C", 0.0, 0.8333, 0.4806], ["C", 0.0, 0.3333, 0.4806], ["Si", 0.1667, 0.6667, 0.4389], ["Si", 0.3333, 0.0, 0.4389], ["Si", 0.1667, 0.1667, 0.4389], ["Si", 0.3333, 0.5, 0.4389], ["Si", 0.5, 0.8333, 0.4389], ["Si", 0.5, 0.3333, 0.4389], ["Si", 0.6667, 0.6667, 0.4389], ["Si", 0.8333, 0.0, 0.4389], ["Si", 0.6667, 0.1667, 0.4389], ["Si", 0.8333, 0.5, 0.4389], ["Si", 0.0, 0.8333, 0.4389], ["Si", 0.0, 0.3333, 0.4389], ["C", 1.0, 0.5, 0.4251], ["C", 0.1667, 0.8333, 0.4251], ["C", 0.0, 0.0, 0.4251], ["C", 0.1667, 0.3333, 0.4251], ["C", 0.3333, 0.6667, 0.4251], ["C", 0.3333, 0.1667, 0.4251], ["C", 0.5, 0.5, 0.4251], ["C", 0.6667, 0.8333, 0.4251], ["C", 0.5, 1.0, 0.4251], ["C", 0.6667, 0.3333, 0.4251], ["C", 0.8333, 0.6667, 0.4251], ["C", 0.8333, 0.1667, 0.4251], ["Si", 1.0, 0.5, 0.3832], ["Si", 0.1667, 0.8333, 0.3832], ["Si", 0.0, 0.0, 0.3832], ["Si", 0.1667, 0.3333, 0.3832], ["Si", 0.3333, 0.6667, 0.3832], ["Si", 0.3333, 0.1667, 0.3832], ["Si", 0.5, 0.5, 0.3832], ["Si", 0.6667, 0.8333, 0.3832], ["Si", 0.5, 1.0, 0.3832], ["Si", 0.6667, 0.3333, 0.3832], ["Si", 0.8333, 0.6667, 0.3832], ["Si", 0.8333, 0.1667, 0.3832], ["C", 0.1667, 0.6667, 0.3693], ["C", 0.3333, 0.0, 0.3693], ["C", 0.1667, 0.1667, 0.3693], ["C", 0.3333, 0.5, 0.3693], ["C", 0.5, 0.8333, 0.3693], ["C", 0.5, 0.3333, 0.3693], ["C", 0.6667, 0.6667, 0.3693], ["C", 0.8333, 0.0, 0.3693], ["C", 0.6667, 0.1667, 0.3693], ["C", 0.8333, 0.5, 0.3693], ["C", 0.0, 0.8333, 0.3693], ["C", 0.0, 0.3333, 0.3693], ["H", 0.1667, 0.6667, 0.3456], ["H", 0.3333, 0.0, 0.3456], ["H", 0.1667, 0.1667, 0.3456], ["H", 0.3333, 0.5, 0.3456], ["H", 0.5, 0.8333, 0.3456], ["H", 0.5, 0.3333, 0.3456], ["H", 0.6667, 0.6667, 0.3456], ["H", 0.8333, 0.0, 0.3456], ["H", 0.6667, 0.1667, 0.3456], ["H", 0.8333, 0.5, 0.3456], ["H", 0.0, 0.8333, 0.3456], ["H", 0.0, 0.3333, 0.3456], ["Si", 0.9976, 0.4975, 0.0012], ["Si", 0.1668, 0.8274, 0.0015], ["Si", 0.0093, 0.9998, 0.9983], ["Si", 0.1606, 0.3307, 0.9975], ["Si", 0.3309, 0.6674, 1.0], ["Si", 0.3308, 0.1622, 0.9982], ["Si", 0.4972, 0.4988, 0.9999], ["Si", 0.6669, 0.8322, 0.0], ["Si", 0.5011, 0.9999, 0.0014], ["Si", 0.665, 0.3336, 0.0012], ["Si", 0.8379, 0.6657, 0.0005], ["Si", 0.8331, 0.1659, 0.9995], ["C", 0.1656, 0.6623, 0.0156], ["C", 0.3323, 0.9975, 0.0141], ["C", 0.1677, 0.1689, 0.0128], ["C", 0.3292, 0.4978, 0.0125], ["C", 0.5012, 0.8326, 0.0143], ["C", 0.4961, 0.3314, 0.0133], ["C", 0.6685, 0.665, 0.0129], ["C", 0.8374, 0.9989, 0.0117], ["C", 0.6683, 0.1671, 0.0143], ["C", 0.8316, 0.498, 0.0149], ["C", 0.002, 0.8334, 0.0143], ["C", 0.9984, 0.3318, 0.0134], ["Si", 0.1669, 0.6657, 0.0563], ["Si", 0.3326, 0.9994, 0.0556], ["Si", 0.1671, 0.1675, 0.0549], ["Si", 0.3316, 0.499, 0.055], ["Si", 0.5, 0.8331, 0.0557], ["Si", 0.4984, 0.3326, 0.0553], ["Si", 0.6673, 0.6662, 0.0553], ["Si", 0.8344, 0.9997, 0.0548], ["Si", 0.6674, 0.1669, 0.0558], ["Si", 0.8328, 0.4995, 0.0561], ["Si", 0.0005, 0.8338, 0.0557], ["Si", 1.0, 0.3334, 0.0554], ["C", 0.1667, 0.5, 0.0695], ["C", 0.3333, 0.8333, 0.0695], ["C", 0.1667, 1.0, 0.0695], ["C", 0.3333, 0.3333, 0.0695], ["C", 0.5, 0.6667, 0.0695], ["C", 0.5, 0.1667, 0.0695], ["C", 0.6667, 0.5, 0.0695], ["C", 0.8333, 0.8333, 0.0695], ["C", 0.6667, 1.0, 0.0695], ["C", 0.8333, 0.3333, 0.0695], ["C", 0.0, 0.6667, 0.0695], ["C", 0.0, 0.1667, 0.0695], ["Si", 0.1667, 0.5, 0.1113], ["Si", 0.3333, 0.8333, 0.1113], ["Si", 0.1667, 1.0, 0.1113], ["Si", 0.3333, 0.3333, 0.1113], ["Si", 0.5, 0.6667, 0.1113], ["Si", 0.5, 0.1667, 0.1113], ["Si", 0.6667, 0.5, 0.1113], ["Si", 0.8333, 0.8333, 0.1113], ["Si", 0.6667, 1.0, 0.1113], ["Si", 0.8333, 0.3333, 0.1113], ["Si", 0.0, 0.6667, 0.1113], ["Si", 0.0, 0.1667, 0.1113], ["C", 0.1667, 0.6667, 0.1253], ["C", 0.3333, 0.0, 0.1253], ["C", 0.1667, 0.1667, 0.1253], ["C", 0.3333, 0.5, 0.1253], ["C", 0.5, 0.8333, 0.1253], ["C", 0.5, 0.3333, 0.1253], ["C", 0.6667, 0.6667, 0.1253], ["C", 0.8333, 0.0, 0.1253], ["C", 0.6667, 0.1667, 0.1253], ["C", 0.8333, 0.5, 0.1253], ["C", 0.0, 0.8333, 0.1253], ["C", 0.0, 0.3333, 0.1253], ["Si", 0.1667, 0.6667, 0.167], ["Si", 0.3333, 0.0, 0.167], ["Si", 0.1667, 0.1667, 0.167], ["Si", 0.3333, 0.5, 0.167], ["Si", 0.5, 0.8333, 0.167], ["Si", 0.5, 0.3333, 0.167], ["Si", 0.6667, 0.6667, 0.167], ["Si", 0.8333, 0.0, 0.167], ["Si", 0.6667, 0.1667, 0.167], ["Si", 0.8333, 0.5, 0.167], ["Si", 0.0, 0.8333, 0.167], ["Si", 0.0, 0.3333, 0.167], ["C", 1.0, 0.5, 0.1808], ["C", 0.1667, 0.8333, 0.1808], ["C", 0.0, 0.0, 0.1808], ["C", 0.1667, 0.3333, 0.1808], ["C", 0.3333, 0.6667, 0.1808], ["C", 0.3333, 0.1667, 0.1808], ["C", 0.5, 0.5, 0.1808], ["C", 0.6667, 0.8333, 0.1808], ["C", 0.5, 1.0, 0.1808], ["C", 0.6667, 0.3333, 0.1808], ["C", 0.8333, 0.6667, 0.1808], ["C", 0.8333, 0.1667, 0.1808], ["Si", 1.0, 0.5, 0.2227], ["Si", 0.1667, 0.8333, 0.2227], ["Si", 0.0, 0.0, 0.2227], ["Si", 0.1667, 0.3333, 0.2227], ["Si", 0.3333, 0.6667, 0.2227], ["Si", 0.3333, 0.1667, 0.2227], ["Si", 0.5, 0.5, 0.2227], ["Si", 0.6667, 0.8333, 0.2227], ["Si", 0.5, 1.0, 0.2227], ["Si", 0.6667, 0.3333, 0.2227], ["Si", 0.8333, 0.6667, 0.2227], ["Si", 0.8333, 0.1667, 0.2227], ["C", 0.1667, 0.6667, 0.2366], ["C", 0.3333, 0.0, 0.2366], ["C", 0.1667, 0.1667, 0.2366], ["C", 0.3333, 0.5, 0.2366], ["C", 0.5, 0.8333, 0.2366], ["C", 0.5, 0.3333, 0.2366], ["C", 0.6667, 0.6667, 0.2366], ["C", 0.8333, 0.0, 0.2366], ["C", 0.6667, 0.1667, 0.2366], ["C", 0.8333, 0.5, 0.2366], ["C", 0.0, 0.8333, 0.2366], ["C", 0.0, 0.3333, 0.2366], ["H", 0.1667, 0.6667, 0.2603], ["H", 0.3333, 0.0, 0.2603], ["H", 0.1667, 0.1667, 0.2603], ["H", 0.3333, 0.5, 0.2603], ["H", 0.5, 0.8333, 0.2603], ["H", 0.5, 0.3333, 0.2603], ["H", 0.6667, 0.6667, 0.2603], ["H", 0.8333, 0.0, 0.2603], ["H", 0.6667, 0.1667, 0.2603], ["H", 0.8333, 0.5, 0.2603], ["H", 0.0, 0.8333, 0.2603], ["H", 0.0, 0.3333, 0.2603], ["N", 0.1593, 0.8698, 0.6466], ["O", 0.0192, 0.8288, 0.7327], ["N", 0.3214, 0.1333, 0.9599], ["O", 0.6843, 0.2722, 0.8182], ["N", 0.7327, 0.4817, 0.7407], ["Ti", 0.3546, 0.6186, 0.8324], ["Ti", 0.6169, 0.1294, 0.8875], ["B", 0.2576, 0.9104, 0.9083], ["O", 0.3294, 0.3237, 0.698], ["O", 0.6478, 0.3241, 0.644], ["O", 0.5034, 0.8677, 0.7931], ["N", 0.1706, 0.9747, 0.9177], ["B", 0.9416, 0.2524, 0.8837], ["Ti", 0.5009, 0.6703, 0.945], ["N", 0.4752, 0.0071, 0.8469], ["O", 0.0226, 0.7606, 0.8591], ["O", 0.863, 0.8342, 0.6869], ["B", 0.742, 0.5374, 0.77], ["O", 0.0762, 0.8792, 0.8067], ["O", 0.2981, 0.0149, 0.6903], ["O", 0.9896, 0.3207, 0.7406], ["O", 0.4582, 0.4189, 0.883], ["Ti", 0.6664, 0.6857, 0.6642], ["O", 0.975, 0.4991, 0.8228], ["Ti", 0.0683, 0.9328, 0.8798], ["O", 0.7482, 0.0393, 0.6897], ["O", 0.0896, 0.1132, 0.8039], ["N", 0.3363, 0.6895, 0.9614], ["O", 0.8784, 0.6374, 0.779], ["O", 0.0073, 0.2438, 0.8584], ["B", 0.606, 0.3665, 0.7264], ["Ti", 0.5122, 0.2935, 0.7968], ["B", 0.0672, 0.2093, 0.6533], ["N", 0.4717, 0.1678, 0.9031], ["B", 0.6913, 0.3263, 0.6739], ["O", 0.0193, 0.5, 0.6416], ["N", 0.4593, 0.1039, 0.7844], ["B", 0.0674, 0.9662, 0.7407], ["Ti", 0.0272, 0.211, 0.7652], ["O", 0.7831, 0.621, 0.8338], ["Ti", 0.4959, 0.8398, 0.662], ["O", 0.0195, 0.3324, 0.8004], ["B", 0.2662, 0.0085, 0.6595], ["O", 0.0481, 0.0021, 0.9625], ["Ti", 0.9448, 0.629, 0.7359], ["N", 0.1983, 0.1286, 0.8649], ["B", 0.3646, 0.9542, 0.7068], ["O", 0.4772, 0.6381, 0.7972], ["O", 0.3498, 0.6888, 0.6418], ["Ti", 0.5278, 0.1691, 0.9442], ["B", 0.4702, 0.7421, 0.7798], ["O", 0.8512, 0.0439, 0.7733], ["Ti", 0.3349, 0.2339, 0.8973], ["O", 0.8009, 0.1489, 0.6404], ["B", 0.3555, 0.8816, 0.8595], ["Ti", 0.2739, 0.2305, 0.7326], ["O", 0.7629, 0.8576, 0.8103], ["Ti", 0.8536, 0.2835, 0.8305], ["O", 0.6521, 0.8174, 0.9636], ["O", 0.3124, 0.8357, 0.9228], ["N", 0.4758, 0.2666, 0.7455], ["O", 0.3726, 0.2875, 0.8172], ["B", 0.5163, 0.5643, 0.8812], ["Ti", 0.9114, 0.0298, 0.6926], ["O", 0.2129, 0.588, 0.8028], ["O", 0.1716, 0.0292, 0.764], ["Ti", 0.557, 0.0436, 0.8116], ["B", 0.8281, 0.1786, 0.6713], ["N", 0.3325, 0.148, 0.6448], ["B", 0.0035, 0.6569, 0.9616], ["O", 0.6487, 0.3302, 0.9652], ["O", 0.3256, 0.7428, 0.8556], ["N", 0.6552, 0.8202, 0.6423], ["N", 0.517, 0.5027, 0.6454], ["O", 0.5242, 0.6903, 0.6915], ["B", 0.1045, 0.2849, 0.9318], ["N", 0.1495, 0.7832, 0.9635], ["O", 0.8845, 0.9002, 0.8827], ["Ti", 0.4481, 0.3285, 0.6672], ["O", 0.6376, 0.9565, 0.8846], ["B", 0.1137, 0.0041, 0.7935], ["O", 0.4319, 0.71, 0.7511], ["N", 0.5525, 0.6503, 0.8529], ["N", 0.6001, 0.3467, 0.6944], ["O", 0.8183, 0.2661, 0.8724], ["O", 0.5008, 0.9881, 0.6413], ["Ti", 0.6534, 0.6621, 0.8176], ["B", 0.2697, 0.7685, 0.9501], ["Ti", 0.9773, 0.7545, 0.6707], ["O", 0.2641, 0.4422, 0.8457], ["O", 0.7652, 0.081, 0.8184], ["N", 0.6999, 0.172, 0.9231], ["O", 0.178, 0.3254, 0.6398], ["B", 0.8356, 0.1997, 0.9349], ["O", 0.1329, 0.3241, 0.9614], ["B", 0.1781, 0.0331, 0.9483], ["O", 0.0116, 0.0627, 0.6436], ["Ti", 0.1857, 0.2427, 0.8373], ["O", 0.5029, 0.0106, 0.9656], ["N", 0.3812, 0.8336, 0.697], ["Ti", 0.999, 0.4492, 0.6798], ["Ti", 0.3742, 0.6728, 0.7138], ["O", 0.4154, 0.0082, 0.7342], ["O", 0.0642, 0.5652, 0.751], ["N", 0.8067, 0.3008, 0.6819], ["B", 0.4498, 0.1192, 0.7536], ["O", 0.2656, 0.908, 0.878], ["N", 0.0476, 0.0784, 0.7273], ["Ti", 0.9681, 0.6902, 0.8234], ["O", 0.2296, 0.326, 0.7583], ["O", 0.8805, 0.6687, 0.9649], ["B", 0.7947, 0.991, 0.8004], ["O", 0.8432, 0.1696, 0.9639], ["Ti", 0.6842, 0.8241, 0.8808], ["B", 0.0782, 0.481, 0.8068], ["O", 0.2109, 0.2805, 0.9164], ["N", 0.9944, 0.2284, 0.6775], ["O", 0.1721, 0.5087, 0.7109], ["N", 0.8308, 0.6669, 0.6441], ["N", 0.9695, 0.602, 0.6952], ["O", 0.624, 0.5014, 0.788], ["N", 0.9659, 0.2513, 0.9158], ["B", 0.0804, 0.4658, 0.7354], ["O", 0.4903, 0.5158, 0.9636], ["O", 0.9914, 0.5212, 0.9649], ["N", 0.5604, 0.6649, 0.9057]]}, "definitions": "The barrier for holes is the channel's valence edge less the insulator's, and that for electrons is the insulator's conduction edge less the channel's. By our own rule, the glass's valence edge passes over one filled level for every 20 anions, which in oxides usually puts it 0.2 to 0.7 eV under the highest, and with nitrogen can put it further. Its conduction edge passes over up to as many empty levels that are spread over fewer than ten atoms.", "run_times": ["r²SCAN and HSE06 on the channel's crystal (8 atoms): 8 s on 16 vCPUs (Intel Xeon).", "melt, quench and vibrations of the glass with PET-MAD, 6 runs (121 atoms): 1,497 to 3,290 s each on 4 vCPUs (AMD EPYC, Intel Xeon).", "r²SCAN relaxation of the glass in the DFT code, 6 runs (121 atoms): 333 to 640 s each on 16 vCPUs (AMD EPYC, Intel Xeon).", "levels of the glass in the DFT code, once with HSE06 and twice with dielectric-dependent PBE0, 6 runs (121 atoms): 340 to 1,457 s each on 16 vCPUs (AMD EPYC, Intel Xeon).", "melt and quench of the insulator on the channel with PET-MAD, 10 runs (294 atoms): 616 to 1,744 s each on 16 vCPUs (AMD EPYC, Intel Xeon).", "r²SCAN relaxation of the stack in the DFT code, 10 runs (390 atoms): 265 to 1,107 s each on 16 vCPUs (Intel Xeon)."]}